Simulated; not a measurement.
{"formula": "Ba2FeNi2N2", "space_group": "Cmce", "property": "surface energy and work function", "of": {"face": "(1 1 0)", "termination": "BaNi, with N at 0.56 Å beneath it as cut"}, "method": {"name": "r²SCAN on a slab", "program": "dft", "known_error": "In our r²SCAN tests on four faces of Fe and Ni, work functions were 0.25 to 1.0 eV too low, and Fe's mean surface energy matched measurement; other magnets' are untested."}, "notes": ["The slab was started in the crystal's magnetic order, and no other was tried at the face.", "The surface stress is rough: in our test on one face of a metal, it went from 0.8 to 1.9 N/m with the mesh and the thickness.", "The moments are sizes, for each element's outermost atoms, however deep those lie. Each is within a sphere whose radius is about 0.4 of its atom's shortest bond, so a change in that bond at the face changes the value by that alone.", "The slab is bare and stoichiometric. A learned potential (PET-OMat) chose its cut and starting positions, from which r²SCAN relaxed it. A reconstruction may have been missed, and no other thickness was tried.", "The remaining notes are on the crystal's structure and ground state.", "r²SCAN can give a metal moments that are too large, or that the real one lacks, and can choose the wrong order."], "caution": "The crystal's structure or ground state is in some doubt; see the notes after the results.", "structure": {"cell": {"a": 7.121, "b": 10.426, "c": 7.506}, "sites": [["Ba", "8f", 0, 0.1663, 0.4126], ["Fe", "4a", 0, 0, 0], ["Ni", "8e", 0.25, 0.4239, 0.25], ["N", "8f", 0, 0.0745, 0.7733]], "relaxed_in": "r²SCAN", "starting_structure": "a calculated one, made by putting other elements into a structure from the Materials Project or the Crystallography Open Database and relaxing it with the learned potential PET-OMat", "slab": {"atoms": 56, "thickness_A": 11.8, "surface_cell": {"a": 7.51, "b": 12.63, "gamma": 90.0}}}, "values": {"surface_energy_J_per_m2": 1.08, "work_function_eV": 2.62, "tensile_surface_stress_averaged_over_directions_N_per_m": 0.6, "outer_atoms_move_out_from_slab_middle_A": {"Ba": 0.25, "Ni": -0.15}, "moment_within_spheres_of_topmost_atoms_μB": {"Ni": 0.63, "Fe": 2.31}, "their_moment_within_spheres_in_the_crystal_μB": {"Ni": 0.33, "Fe": 2.45}}, "ground_state": {"method": "r²SCAN", "program": "dft", "energy_above_hull_meV_per_atom": 64, "magnetic_order": "antiferromagnetic"}, "notes_on_the_results": {"notes": ["The cut breaks 12.7 Ba–Ni (3.24 to 3.45 Å), 4.2 Ba–Fe (3.54 Å), 4.2 Ba–N (2.90 Å), 4.2 Fe–Ni (2.71 Å) and 4.2 Ni–N (1.79 Å) bonds per nm², for the two new faces together.", "Another cut of this face gives 1.13 J/m².", "The remaining notes are on the crystal's structure and ground state.", "The crystal's relaxation began in space group Aea2 with 14 atoms in the primitive cell, and ended within 0.03 Å of the higher symmetry of space group Cmce.", "Without a U, r²SCAN may turn an insulating nitride with moments into a metal: in our tests HSE06 opened a gap of over 0.3 eV in 12 of 40 such metals."]}, "run_times": {"this_property": ["The learned potential PET-OMat, first guess at the structure, which DFT may not use (28 atoms): 10 s on 4 vCPUs (AMD EPYC).", "The learned potential PET-OMat, screening and relaxations of candidate slabs, 4 runs: from 1.7 min (at most 96 atoms, 1 face) to 7.9 min (at most 96 atoms, 8 faces) on 16 vCPUs, summing to 17 min.", "r²SCAN relaxation in a fixed cell, 5 runs (spin-polarised, cell with vacuum): from 2.2 min (28 atoms, 30 k-points, 10 steps) to 12 min (56 atoms, 15 k-points, 7 steps) on 16 vCPUs, summing to 43 min.", "r²SCAN single point, 8 runs (spin-polarised): from 71 s (28 atoms, 432 k-points) to 12 min (56 atoms, 40 k-points, cell with vacuum) on 16 vCPUs (AMD EPYC), summing to 39 min.", "r²SCAN single point with band energies (56 atoms, 40 k-points, bands at 17 k-points, spin-polarised, cell with vacuum): 15 min on 16 vCPUs (AMD EPYC).", "Together these used 30 vCPU-hours.", "These runs were for 5 cuts of its faces together."]}}